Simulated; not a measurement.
{"formula": "La4CoIn3", "space_group": "P4/mmm", "property": "plasma frequency and Fermi velocity", "method": {"name": "r²SCAN", "program": "The DFT code and BoltzTraP2 26.3.1", "known_error": "In our tests on 28 metals, its plasma frequencies missed the measured ones by 13% in the median and were mostly too high, most of all in the magnets Fe and FeSn, at 1.7 and 2.6 times the measured."}, "notes": ["BoltzTraP2 interpolated the bands from 255 irreducible k-points. The sums over the Fermi surface are at 300 K, without spin–orbit coupling. The plasma frequency is Drude's, unscreened. All electrons are taken to have one mean free path λ, which isn't calculated. Correlations that make electrons heavier are left out.", "These are the figures of the magnetic order that is given, and can change much with that order.", "The remaining notes are on the crystal's structure and ground state.", "r²SCAN puts the magnetic metals Cr, Fe and Co too low in energy beside many of their compounds, so one that has been made can seem unstable, most of all where that element is among its competing phases.", "r²SCAN can give a metal moments that are too large, or that the real one lacks, and can choose the wrong order."], "structure": {"cell": {"a": 3.718, "c": 16.769}, "sites": [["La", "2g", 0, 0, 0.101], ["La", "2g", 0, 0, 0.3667], ["Co", "1c", 0.5, 0.5, 0], ["In", "1d", 0.5, 0.5, 0.5], ["In", "2h", 0.5, 0.5, 0.2344]], "relaxed_in": "r²SCAN", "starting_structure": "a guess, made by putting other elements into a known structure and scaling its cell"}, "values": {"plasma_frequency_eV": 3.28, "rms_fermi_velocity_1e5_m_per_s": 4.73, "resistivity_times_mean_free_path_1e-16_ohm_m2": 24.7, "lowest_plasma_frequency_eV": 2.64, "highest_plasma_frequency_eV": 3.55, "resistivity_times_mean_free_path_along_best_axis_1e-16_ohm_m2": 20.7, "resistivity_times_mean_free_path_along_worst_axis_1e-16_ohm_m2": 39.9, "spin_polarisation_of_current_percent": 32}, "ground_state": {"method": "r²SCAN", "program": "dft", "energy_above_hull_meV_per_atom": 58, "magnetic_order": "ferromagnetic"}, "notes_on_the_results": {"notes": ["The plasma frequency is 3.55 eV in the ab plane and 2.64 along c, with a root mean square of 3.28.", "The resistivity times λ is 20.7 × 10⁻¹⁶ Ω m² in the ab plane and 39.9 along c, with a harmonic mean of 24.7.", "The mean plasma frequency is 2.66 eV for the majority spin and 1.91 eV for the minority spin, which add in squares. In these sums the two spins have 0.30 and 0.24 states per eV and atom, with root-mean-square velocities of 5.15 and 4.14 × 10⁵ m/s. With one relaxation time, the current's spin polarisation is 32%, in favour of the majority spin."]}, "run_times": {"this_property": ["r²SCAN single point with band energies, 5 runs (8 atoms, 392 k-points, spin-polarised): from 21 s (bands at 45 k-points) to 62 s (bands at 320 k-points) on 16 vCPUs, summing to 3.5 min.", "BoltzTraP2, band interpolation and Boltzmann transport, 3 runs (8 atoms): from 6 s (14 bands, 45 irreducible k-points) to 8 s (15 bands, 255 irreducible k-points) on 4 vCPUs (Intel Xeon), summing to 22 s.", "Together these used 57 vCPU-minutes."]}}